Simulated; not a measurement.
{"formula": "Cu2Au6Ge", "space_group": "C2/m", "property": "plasma frequency and Fermi velocity", "method": {"name": "r²SCAN", "program": "The DFT code and BoltzTraP2 26.3.1", "known_error": "In our tests on 28 metals, its plasma frequencies missed the measured ones by 13% in the median and were mostly too high, most of all in the magnets Fe and FeSn, at 1.7 and 2.6 times the measured."}, "notes": ["BoltzTraP2 interpolated the bands from 8890 irreducible k-points. The sums over the Fermi surface are at 300 K, without spin–orbit coupling. The plasma frequency is Drude's, unscreened. All electrons are taken to have one mean free path λ, which isn't calculated. Correlations that make electrons heavier are left out."], "structure": {"cell": {"a": 8.79, "b": 4.136, "c": 8.35, "beta": 105.27}, "sites": [["Cu", "4i", 0.3227, 0, 0.7656], ["Au", "4i", 0.002, 0, 0.3209], ["Au", "4i", 0.3331, 0, 0.443], ["Au", "4i", 0.3387, 0, 0.1007], ["Ge", "2a", 0, 0, 0]], "relaxed_in": "r²SCAN", "starting_structure": "a calculated one from the Alexandria database"}, "values": {"plasma_frequency_eV": 6.27, "rms_fermi_velocity_1e5_m_per_s": 8.93, "resistivity_times_mean_free_path_1e-16_ohm_m2": 11.8, "lowest_plasma_frequency_eV": 5.91, "highest_plasma_frequency_eV": 6.64, "resistivity_times_mean_free_path_along_best_axis_1e-16_ohm_m2": 11.2, "resistivity_times_mean_free_path_along_worst_axis_1e-16_ohm_m2": 12.9}, "ground_state": {"method": "r²SCAN", "program": "dft", "energy_above_hull_meV_per_atom": 77, "magnetic_order": "none"}, "notes_on_the_results": {"notes": ["The plasma frequency is 6.64 eV at 15° from [10−1], 6.24 along b and 5.91 at 18° from [101], with a root mean square of 6.27. On their own k-mesh, these sums have 0.31 states per eV and atom at the Fermi level.", "The resistivity times λ is 11.2 × 10⁻¹⁶ Ω m² at 7° from [10−1], 11.5 along b and 12.9 at 10° from [101], with a harmonic mean of 11.8."]}, "run_times": {"this_property": ["r²SCAN single point with band energies, 19 runs (9 atoms, 300 k-points): from 10 s (bands at 320 k-points) to 55 s (bands at 966 k-points) on 16 vCPUs, summing to 8.2 min.", "BoltzTraP2, band interpolation and Boltzmann transport, 4 runs (9 atoms, 4 bands): from 9 s (404 irreducible k-points) to 48 s (2,896 irreducible k-points) on 4 vCPUs (AMD EPYC), summing to 78 s.", "BoltzTraP2, band interpolation and Boltzmann transport (9 atoms, 4 bands, 8,890 irreducible k-points): 3.2 min on 32 vCPUs (AMD EPYC).", "Together these used 4.0 vCPU-hours."]}}